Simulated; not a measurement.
{"formula": "KNbS4", "space_group": "C2/c", "property": "vacancy", "of": {"defect": "S vacancy", "site": ["S", "8f", 0.1017, 0.2636, 0.6548], "charge": 0}, "method": {"name": "r²SCAN+rVV10 supercell, relaxed in a fixed cell", "program": "dft", "known_error": "In 25 pure metals the vacancy's energy was 0.3 eV from the measured one on average and up to 1.1 eV off, and five vacancies other than O's in compounds with a gap were 0.2 to 1.1 eV too low; no alloy or metallic compound was checked, and of magnetic compounds only two oxides, whose O vacancies were 0.3 and 0.9 eV too high."}, "notes": ["It is in a supercell of 60 atoms that repeats every 10.4 Å.", "In the compound the chemical potential of S is at most its element's, and wherever it is lower, the vacancy costs less by as much.", "Only the neutral defect was calculated, though in a crystal with a gap a charged one may cost less.", "An element's sites are numbered in the order in which the structure lists them."], "caution": "The crystal's structure or ground state is in some doubt; see the notes after the results.", "structure": {"cell": {"a": 7.741, "b": 12.34, "c": 6.576, "beta": 93}, "sites": [["K", "4e", 0, 0.1337, 0.25], ["Nb", "4e", 0, 0.5604, 0.25], ["S", "8f", 0.1017, 0.2636, 0.6548], ["S", "8f", 0.2112, 0.5123, 0.5131]], "relaxed_in": "r²SCAN+rVV10", "starting_structure": "a calculated one from the Alexandria database"}, "values": {"formation_energy_with_its_atom_put_in_its_element_eV": 0.1, "the_same_with_no_atom_moved_eV": 1.1, "element_as": "orthorhombic S₈ (space group Fddd)", "change_of_net_moment_muB": 0.0}, "ground_state": {"method": "r²SCAN+rVV10", "program": "dft", "energy_above_hull_meV_per_atom": 62, "magnetic_order": "none"}, "notes_on_the_results": {"notes": ["Of the sites that DFT relaxed, the cheapest is S1.", "Relaxing moves the nearest atoms: 1 S by 0.99 Å inwards; 1 Nb by 0.04 Å inwards. The only distance that shortens by 0.4 Å or more, to under 3.6 Å, is K–S, from 4.34 to 3.26 Å.", "The crystal's gap in r²SCAN+rVV10 is 0.96 eV, and the vacancy leaves no level deep in it, and no free electrons or holes.", "A learned potential (PET-OMat) gave DFT its first guess, and found no other low minimum by pushing the atoms around this vacancy. From the undistorted crystal, DFT reached the same energy. A further site was relaxed only with that potential, which puts S2 higher, though it can misrank them.", "The remaining notes are on the crystal's structure and ground state.", "At its size, the gap in r²SCAN+rVV10 is typically 20 to 40% too narrow, by our tests, and can be under half the real one."]}, "run_times": {"this_property": ["The learned potential PET-OMat, relaxations of a supercell with a vacancy (59 atoms, 2 defect positions): 67 s on 16 vCPUs (Intel Xeon).", "r²SCAN+rVV10 relaxation in a fixed cell, 3 runs (6 k-points): from 31 s (59 atoms, 8 steps) to 54 s (60 atoms, 6 steps) on 16 vCPUs, summing to 2.1 min.", "r²SCAN+rVV10 single point, 7 runs: from 19 s (59 atoms, 6 k-points) to 38 s (59 atoms, 6 k-points, spin-polarised) on 16 vCPUs, summing to 3.3 min.", "r²SCAN+rVV10 single point, 2 runs (12 atoms): 8 s (60 k-points) and 10 s (30 k-points) on 4 vCPUs.", "Together these used 1.8 vCPU-hours.", "Its runs, timed or not, include those on the perfect crystal, but not any shared ones behind its element's energy."]}}